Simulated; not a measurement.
{"formula": "FrAgPS3", "space_group": "C2/m", "property": "refractive index and optical absorption", "method": {"name": "r²SCAN+rVV10 by independent particles, moved to HSE06's gap, without excitons, local fields, phonons or spin–orbit coupling", "program": "dft", "known_error": "In our tests on 54 crystals with direct gaps over 1.2 eV, it missed the refractive index measured below the gap by 3% on average, while Abbe numbers were about a quarter too high, and absorption near the edge was often only half the measured."}, "notes": ["The onsets share the error of HSE06's gap. In our tests on 80 compounds of Cu or Ag, HSE06 missed the measured gap by 0.35 eV on average, and was usually too narrow.", "Coordinates of k are in the reciprocal axes of the conventional cell.", "The remaining notes are on the crystal's structure and ground state.", "Nearly all the compounds of Fr from which the hull is built are copies of like elements' compounds, so a missing competing phase is likelier than usual.", "r²SCAN+rVV10 puts Cu's and Ag's filled d levels too high, so such a compound's gap is typically 0.6 to 1.1 eV too narrow, and can close."], "values": {"refractive_index_at_long_wavelengths": 2.13, "electronic_permittivity": 4.52, "refractive_index_at_589_nm": 2.21, "refractive_index_at_589_nm_by_polarisation": {"at 8° from a": 2.17, "along b": 2.22, "nearly perpendicular to the ab plane": 2.25}, "birefringence_at_long_wavelengths": 0.069, "birefringence_at_589_nm": 0.081, "abbe_number": 18, "onset_of_direct_absorption_at_1_per_μm_eV": 3.28, "onset_above_band_gap_eV": 0.2, "onset_of_direct_absorption_at_10_per_μm_eV": 4.27, "direct_absorption_at_589_nm_per_μm": 0, "efficiency_of_an_ideal_solar_cell_0.5_μm_thick_by_direct_absorption_percent": 2.1}, "structure": {"cell": {"a": 12.738, "b": 7.204, "c": 7.921, "beta": 108.91}, "sites": [["Fr", "4i", 0.1952, 0, 0.7229], ["Ag", "4g", 0, 0.2653, 0], ["P", "4i", 0.4811, 0, 0.3503], ["S", "4i", 0.3182, 0, 0.2266], ["S", "8j", 0.0615, 0.2625, 0.3146]], "relaxed_in": "r²SCAN+rVV10", "starting_structure": "a guess, made by putting other elements into another crystal's structure, with its cell estimated from like compounds, by learned potentials and a fit to DFT's volumes"}, "ground_state": {"method": "r²SCAN+rVV10", "program": "dft", "energy_above_hull_meV_per_atom": 0, "magnetic_order": "none"}, "notes_on_the_results": {"notes": ["Every transition is moved up by 0.73 eV, which makes the least direct gap 3.08 eV, as in HSE06. That is also its band gap.", "The transition across r²SCAN+rVV10's least direct gap, at the zone-boundary point k = (0, 0, 0.5), is weak: its Kane energy 2|p|²/m is 0.07 eV, as a mean over polarisations. The first transition at that point whose mean Kane energy is 1 eV or more lies 1.22 eV higher.", "Some polarisation reaches 1 per μm at 3.22 eV, and at 3.84 eV all of them do, a spread of 0.62 eV. The first polarisation lies along b and the last nearly perpendicular to the bc plane, 90° apart.", "Up to 10 eV, the mean ε₂, smoothed by 0.1 eV, has peaks of 5.8 at 6.2 eV and 5.2 at 9.0 eV.", "Sunlight (AM1.5G) offers 1.4 mA/cm² above the band gap of 3.08 eV, of which a film 500 nm thick on a mirror, with no reflection at its front, absorbs 0.8. With only the radiative loss of a perfect absorber with that gap, a film's efficiency would be 2.1%."]}, "run_times": {"this_property": ["HSE06 single point with band energies (12 atoms, 30 k-points, bands at 4 k-points): 18 s on 32 vCPUs (Intel Xeon).", "r²SCAN+rVV10 single point with independent-particle optics, 2 runs (12 atoms, 48 k-points): 55 s (1 k-point for the optics, 23 empty bands) and 11 min (62 empty bands, k·p interpolation between the k-points) on 4 vCPUs (Intel Xeon).", "Together these used 57 vCPU-minutes."]}}